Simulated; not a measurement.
{"formula": "Y2O2(O2)", "space_group": "C2/m", "property": "orbital make-up of the electronic states", "method": {"name": "r²SCAN, with Löwdin's projections of the states", "program": "our DFT code", "known_error": "In our tests on 61 crystals, our DFT code and VASP agreed within 0.05 eV on a centre and 1 point on a share nine times in ten, but another choice of orbitals often changes a share by 10 to 60% of itself, and typically moves a centre by 0.1 eV, or by 0.3 for an early metal's d and 0.7 for a metal's p."}, "notes": ["Our DFT code projects the states on free atoms' orbitals, made orthogonal by Löwdin's method, and our own script averages over energy, so counts and shares are approximate.", "A shell's centre is the mean energy of the middle 80% of its filled states, over all its element's atoms, and its marks are the means around their 10% and 90% points. Its count includes its share of the bonds, so a formally empty shell has one too.", "What a shell has below the lowest energy that is counted, as in the 2s bands of N, O and F, is left out, so its count can be short.", "Energies are from the valence-band top, and states are counted down to −12 eV. A shell may have gaps between its marks, so its centre is a mean and needn't be a level. Weight in a distant band can pull a mark far out, and the centre too.", "The shares of the highest filled and the lowest empty state are means over any states that are degenerate with them. Those within 0.3 eV can differ, since a flatter band nearby can outweigh that state.", "The rest of the states lies in shells that aren't named, such as most elements' outer s, or in no orbital, as between the atoms. Most metals' empty p shells aren't projected on, so their neighbours' counts and shares take in part of that weight.", "The d shell of Y is wide enough to take in part of the neighbours' states, so its weight in the filled states can be too high.", "The remaining notes are on the crystal's structure and ground state.", "The gap in r²SCAN is typically 20 to 30% too narrow, by our tests."], "structure": {"cell": {"a": 6.699, "b": 3.751, "c": 6.188, "beta": 96.78}, "sites": [["Y", "4i", 0.1875, 0, 0.2294], ["O", "4i", 0.1476, 0, 0.8546], ["O", "4i", 0.4104, 0, 0.5589]], "relaxed_in": "r²SCAN", "starting_structure": "a calculated one from the Open Quantum Materials Database"}, "values": {"filled_shells": {"Y 4d": {"electrons_per_atom": 1.2, "centre_eV": -2.61, "lower_mark_eV": -5.0, "upper_mark_eV": -1.0}, "O 2p": {"electrons_per_atom": 4.7, "centre_eV": -2.4, "lower_mark_eV": -5.3, "upper_mark_eV": -0.5}}, "shares_within_0.3_eV_of_the_valence_band_top_percent": {"O 2p": 94, "Y 4d": 4, "the rest": 2}, "shares_within_0.3_eV_of_the_conduction_band_bottom_percent": {"O 2p": 51, "Y 4d": 32, "the rest": 17}, "shares_of_the_highest_filled_state_percent": {"O 2p": 97, "Y 4d": 2, "the rest": 2}, "shares_of_the_lowest_empty_state_percent": {"O 2p": 50, "Y 4d": 33, "the rest": 17}}, "ground_state": {"method": "r²SCAN", "program": "our DFT code", "energy_above_hull_meV_per_atom": 1, "magnetic_order": "none"}, "run_times": {"this_property": ["Our DFT code, r²SCAN single point with density of states (6 atoms, 256 k-points, 2,601-point k-mesh for the density of states): 7 s on 16 vCPUs (AMD EPYC)."]}}